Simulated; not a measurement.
{"title": "SF₄ breaking its S–F bond, on bare zinc-blende ZnS(110)", "sort": "an etchant's dissociation", "process": "chemical etching, by neutral molecules or atoms in a vacuum, with no ions, light or solvent", "equation": "the surface + SF₄(g) → F (on 1 Zn) + SF₃ (on 1 S and 1 Zn)", "notation": "A star marks an atom that is bound to the rest of the solid, a dot a dangling bond, and (g) one molecule or atom in the gas.", "surface": "bare zinc-blende ZnS(110).", "molecules": ["SF₄, sulfur tetrafluoride"], "series": [{"series": "A molecule breaks one of its bonds on a bare surface (the surface: bare zinc-blende ZnS(110))", "what_changes": "the etchant", "here": "SF₄"}, {"series": "A molecule breaks one of its bonds on a bare surface (the etchant: SF₄)", "what_changes": "the surface and its site", "here": "bare zinc-blende ZnS(110)"}], "method": {"slab": "The slab was cut from the bulk crystal, with 5 atomic layers and a bare, relaxed back. The lowest 2 are held. For this record DFT relaxed all but the 24 held atoms of the slab's 60 (Zn₃₀S₃₀), in a periodic cell of 11.39 by 10.74 Å at 90° (1.22 nm²) that is 25 Å high.", "dft": "Plane-wave PAW DFT, with a cutoff of 570 eV (around which the plane waves fade out), a 2×2 mesh of k-points shifted from Γ by 0.5 and 0.5 of a step, Gaussian smearing of 0.01 eV and a dipole correction. Each gas is one molecule in a box, at the same cutoff. Structures were converged on r²SCAN+rVV10's own forces, to 0.03 eV/Å unless a doubt says otherwise, by our optimiser, in which a learned potential only chooses the next point. Each energy is then a single point with a search for lower electronic states, magnetic ones included. The values in HSE06-D3(BJ), rev-vdW-DF2, RPBE and ωB97M-V are such single points on r²SCAN+rVV10's structures, and not those methods' own minima or saddles. RPBE has no dispersion term, so can put a state that dispersion binds, as it does a large adsorbed molecule, far too high.", "search": "Paths were searched with the potential PET-MAD (PET-MAD-S 1.6, learned from r²SCAN without spin), with D3(BJ) added. From 8 choices of reacting atoms it relaxed 97 poses with the bonds half made, tried to climb from 17 of them to saddles, and drove the bonds from 10 other starts, and found 11 paths, repeats included. The choices were of these sorts: with only F drawn to Zn; with F drawn to Zn and S to S; with F drawn to Zn and S to Zn. 4 of the lowest paths were then tried in DFT. The record gives one that runs downhill from the gas if there is one, and otherwise the lowest, preferring those without side reactions. Each saddle has a negative curvature in DFT, and was followed down on both sides. A lower path, or another reaction altogether, may exist. Any barrier between the gas and the path's start wasn't searched for in DFT. Beside those counts, a second search from 40 new starts, with another learned potential, offered DFT two further paths. The lowest product was sought from poses of the whole gas, and then by 648 relaxations in another learned potential, with the fragments set down at random sites or as in like cases' products. DFT relaxed 3 of the forms that those searches gave. The times that are listed leave out those searches' runs on the potentials.", "zero_point_terms": "They are harmonic, from the vibrations of 12 atoms at and around the reacting bonds, with all the others held.", "warnings": "The optimiser's points go through the program's interface for dynamics, which can warn of a trajectory's energy whenever the search jumps to an unrelated structure. A real change of electronic state at a given structure shows against its single point, and is then listed as a doubt."}, "known_errors": ["This sort of step hasn't been checked against measurements. Where 17 saddles from the same search were set against experiments, mostly for small molecules on silicon and metals, r²SCAN+rVV10's energy from the gas was off by 0.38 eV on average (70% of their mean size), and too low in 16.", "In a random 44 steps with a whole barrier, a harder search from another seed moved that by a mean 0.04 eV (3%), and lowered no highest saddle by over 0.05 eV, but in two it found only a barrier 0.3 or 0.5 eV (5 or 48%) higher. Of eight with a partial or stray path, it lowered one by 1.05 eV (75% of those barriers' mean). Of 11 with no barrier, it gave a saddle in one. ", "Energies are electronic ones, extrapolated to no smearing, with no zero-point, thermal or entropy terms and no spin–orbit coupling. They hold for this slab and coverage, and the slab's size wasn't varied for this case.", "The usual search tries only some starts, at nearby pairs of sites, so for a dissociation it can miss a much easier route, such as an attack from another side or by a farther atom."], "reacting_bonds": {"mechanism_searched": "One S–F bond parts. The halves were drawn towards open atoms of the surface, but are free to end anywhere, or to part further.", "site_and_mechanism": "with F drawn to Zn and S to Zn", "bonds_to_break": ["F62–S61"], "pairs_that_the_search_drew_together": ["Zn49–F62", "Zn51–S61"]}, "outcome": "One saddle was found on the path. The lowest product found with no other bond of the gas parted is F (on 2 Zn) + SF₃ (on 1 S and 1 Zn).", "values": [{"quantity": "barrier", "definition": "The energy of the saddle less that of the adsorbed complex. The path itself starts 0.19 eV above the latter, and no barrier between those two was calculated.", "eV": {"r²SCAN+rVV10": 1.23, "HSE06-D3(BJ)": 1.48, "rev-vdW-DF2": 1.15, "RPBE": 1.31, "ωB97M-V": 1.58}, "agreement": "The slab's 4 methods with dispersion span 0.43 eV, or 35% of r²SCAN+rVV10's value.", "zero_point_term_to_add_eV": {"r²SCAN+rVV10": -0.02}}, {"quantity": "saddle's energy from the gas", "definition": "The energy of the saddle less that of the reactants apart. It's negative where the saddle lies below the gas's level.", "eV": {"r²SCAN+rVV10": 0.53, "HSE06-D3(BJ)": 0.87, "rev-vdW-DF2": 0.59, "RPBE": 1.37, "ωB97M-V": 0.98}, "agreement": "The slab's 4 methods with dispersion agree on the sign, and span 0.45 eV, or 85% of r²SCAN+rVV10's value. RPBE, without dispersion, has the same sign as r²SCAN+rVV10.", "zero_point_term_to_add_eV": {"r²SCAN+rVV10": -0.01}}, {"quantity": "reverse barrier", "definition": "The energy of the saddle less that of the path's end.", "eV": {"r²SCAN+rVV10": 0.66, "HSE06-D3(BJ)": 0.85, "rev-vdW-DF2": 0.67, "RPBE": 0.71, "ωB97M-V": 0.97}, "agreement": "The slab's 4 methods with dispersion span 0.31 eV, or 47% of r²SCAN+rVV10's value.", "zero_point_term_to_add_eV": {"r²SCAN+rVV10": 0.01}}, {"quantity": "largest rise", "definition": "Each method's own largest rise from one state to a later one, between the reactants and the products, among the states that it calculated. In r²SCAN+rVV10 it's from the adsorbed complex to the saddle.", "eV": {"r²SCAN+rVV10": 1.23, "HSE06-D3(BJ)": 1.48, "rev-vdW-DF2": 1.15, "RPBE": 1.37, "ωB97M-V": 1.58}, "agreement": "The slab's 4 methods with dispersion span 0.43 eV, or 35% of r²SCAN+rVV10's value.", "zero_point_term_to_add_eV": {"r²SCAN+rVV10": -0.02}}, {"quantity": "adsorption energy", "definition": "The energy of the adsorbed complex less that of the reactants apart. It's negative where the gas binds, before it reacts. Only places near the reacting sites were searched.", "eV": {"r²SCAN+rVV10": -0.7, "HSE06-D3(BJ)": -0.6, "rev-vdW-DF2": -0.56, "RPBE": 0.06, "ωB97M-V": -0.6}, "agreement": "The slab's 4 methods with dispersion agree on the sign, and span 0.14 eV, or 20% of r²SCAN+rVV10's value. RPBE, without dispersion, has the opposite sign to r²SCAN+rVV10.", "zero_point_term_to_add_eV": {"r²SCAN+rVV10": 0.01}}, {"quantity": "reaction energy", "definition": "The energy of the path's end less that of the reactants apart. It's negative where the step releases energy. The product is the minimum in which this path ends, and may not be the lowest.", "eV": {"r²SCAN+rVV10": -0.13, "HSE06-D3(BJ)": 0.02, "rev-vdW-DF2": -0.07, "RPBE": 0.67, "ωB97M-V": 0.02}, "agreement": "The slab's 4 methods with dispersion lie on both sides of zero, and span 0.15 eV, or 115% of r²SCAN+rVV10's value. RPBE, without dispersion, has the opposite sign to r²SCAN+rVV10.", "zero_point_term_to_add_eV": {"r²SCAN+rVV10": -0.03}}, {"quantity": "reaction energy to the lowest product found", "definition": "The energy of the same bond's splitting, to the lowest product of a separate search over sites and conformers, which a learned potential proposed and DFT relaxed. No path to that product was calculated. This case's series take this value. In it S61 is bonded to F63, F64, F65 and S57; F62 is bonded to Zn54 and Zn50. The lowest product also has Zn54–S57 parted, which its energy includes. r²SCAN+rVV10 chose that product, and in RPBE the record's other one is lower.", "eV": {"r²SCAN+rVV10": -0.19, "HSE06-D3(BJ)": 0.01, "rev-vdW-DF2": -0.09, "RPBE": 0.75, "ωB97M-V": -0.08}, "agreement": "The slab's 4 methods with dispersion lie on both sides of zero, and span 0.20 eV, or 105% of r²SCAN+rVV10's value. RPBE, without dispersion, has the opposite sign to r²SCAN+rVV10."}], "rate_constants": {"about": "log₁₀ of rates in s⁻¹ over one saddle at one site, by harmonic transition-state theory. Each takes its method's energies, and r²SCAN+rVV10's quantum vibrations of the atoms that the zero-point terms cover, with those under 50 cm⁻¹ raised to that. The spread is that of the methods with dispersion. It isn't the whole error, since tunnelling, other paths, anharmonic motion and the other atoms' entropy are left out. None is given where a barrier is too low for the theory, or from a molecule that the method binds by under 3kT. They haven't been checked against measurements, and aren't rates of growth or etching.", "tables": [{"of": "From the gas over the saddle. It's for a free site and an ideal gas at 1 Torr, and holds while adsorbed molecules mostly desorb again. None is given where they would mostly fill the site.", "rates": [{"celsius": 25, "log10_per_second": {"r²SCAN+rVV10": -8.5, "HSE06-D3(BJ)": -14.3, "rev-vdW-DF2": -9.6, "RPBE": -22.8, "ωB97M-V": -16.2}, "spread_in_decades": 7.7}, {"celsius": 250, "log10_per_second": {"r²SCAN+rVV10": -4.3, "HSE06-D3(BJ)": -7.7, "rev-vdW-DF2": -5.0, "RPBE": -12.5, "ωB97M-V": -8.8}, "spread_in_decades": 4.5}, {"celsius": 600, "log10_per_second": {"r²SCAN+rVV10": -1.9, "HSE06-D3(BJ)": -3.9, "rev-vdW-DF2": -2.3, "RPBE": -6.8, "ωB97M-V": -4.6}, "spread_in_decades": 2.7}]}, {"of": "From the adsorbed complex over the saddle. The molecule can desorb instead, so this doesn't rank gases by how readily they react.", "rates": [{"celsius": 25, "log10_per_second": {"r²SCAN+rVV10": -8.2, "HSE06-D3(BJ)": -12.4, "rev-vdW-DF2": -7.0, "RPBE": null, "ωB97M-V": -14.2}, "spread_in_decades": 7.2}, {"celsius": 250, "log10_per_second": {"r²SCAN+rVV10": 0.6, "HSE06-D3(BJ)": -1.8, "rev-vdW-DF2": 1.3, "RPBE": null, "ωB97M-V": -2.8}, "spread_in_decades": 4.1}, {"celsius": 600, "log10_per_second": {"r²SCAN+rVV10": 5.3, "HSE06-D3(BJ)": 3.9, "rev-vdW-DF2": 5.7, "RPBE": null, "ωB97M-V": 3.3}, "spread_in_decades": 2.4}]}, {"of": "Backwards from the path's end over the saddle.", "rates": [{"celsius": 25, "log10_per_second": {"r²SCAN+rVV10": 0.4, "HSE06-D3(BJ)": -2.8, "rev-vdW-DF2": 0.3, "RPBE": -0.4, "ωB97M-V": -4.8}, "spread_in_decades": 5.2}, {"celsius": 250, "log10_per_second": {"r²SCAN+rVV10": 5.2, "HSE06-D3(BJ)": 3.3, "rev-vdW-DF2": 5.1, "RPBE": 4.7, "ωB97M-V": 2.2}, "spread_in_decades": 3.0}, {"celsius": 600, "log10_per_second": {"r²SCAN+rVV10": 7.8, "HSE06-D3(BJ)": 6.6, "rev-vdW-DF2": 7.7, "RPBE": 7.5, "ωB97M-V": 6.0}, "spread_in_decades": 1.8}]}]}, "states": {"about": "All of these are r²SCAN+rVV10's, unless a key names another method. An atom's number is its place in the cell, and a bonded neighbour is any atom within about 1.3 times the sum of the covalent radii, which at a saddle can be a mere contact. Energies count from the surface before the step, with any arriving gas far away. An imaginary wavenumber is from DFT's curvature along a direction that the optimiser's model gave, so its size is a lower limit. A slab's gap and edges are those of the whole thin slab at its k-points, surface states and underside included, so they aren't the material's own. Those points omit Γ, so they can overstate even the slab's gap, and serve only to compare states. Where a molecule has no bound empty level, its LUMO is a state of its box. The dipole is the whole cell's, and is positive where its positive end is on top.", "in_order": [{"state": "the surface before the step", "is": "a minimum", "bonded_neighbours_Å": {"Zn49": "S56 2.25, S60 2.25, S43 2.27", "Zn51": "S56 2.25, S58 2.25, S45 2.27"}, "bader_charges_e": {"Zn49": 0.93, "Zn51": 0.93}, "gap_eV": {"r²SCAN+rVV10": 3.61, "HSE06-D3(BJ)": 4.31}, "band_edges_from_the_vacuum_eV": {"r²SCAN+rVV10": {"highest_filled": -6.5, "lowest_empty": -2.9}, "HSE06-D3(BJ)": {"highest_filled": -6.94, "lowest_empty": -2.63}}, "dipole_e_Å": 0.0}, {"state": "the arriving gas", "is": "a molecule of SF₄", "lengths_Å": {"F62–S61": 1.56}, "bonded_neighbours_Å": {"S61": "F62 1.56, F63 1.56, F65 1.66, F64 1.66", "F62": "S61 1.56"}, "bader_charges_e": {"S61": 2.69, "F62": -0.68}, "homo_lumo_gap_eV": {"r²SCAN+rVV10": 5.69, "HSE06-D3(BJ)": 7.04}}, {"state": "the adsorbed complex", "is": "a minimum off the path, the lowest that was found with the gas whole, which may lie at another site", "energy_eV": -0.7, "lengths_Å": {"F62–S61": 1.56, "F65–Zn49": 2.07, "S61–S59": 3.08}, "bonded_neighbours_Å": {"Zn49": "F65 2.07, S56 2.28, S60 2.28, S43 2.32", "S59": "Zn50 2.26, Zn54 2.26, Zn38 2.33", "S61": "F62 1.56, F63 1.56, F64 1.62, F65 1.86", "F62": "S61 1.56", "F65": "S61 1.86, Zn49 2.07"}, "bader_charges_e": {"Zn49": 1.04, "S59": -0.92, "S61": 2.6, "F62": -0.68, "F65": -0.67, "sum over the atoms from the gas": -0.1}, "gap_eV": {"r²SCAN+rVV10": 3.15, "HSE06-D3(BJ)": 3.98}, "dipole_e_Å": 0.1, "other_bonds_since_the_reactants": "Zn49–F65 formed"}, {"state": "the path's start", "is": "a minimum", "energy_eV": -0.51, "lengths_Å": {"F62–S61": 1.55, "Zn49–F62": 3.28, "Zn51–S61": 3.29}, "other_bonds_since_the_reactants": "Zn51–F64 formed"}, {"state": "the saddle", "is": "a saddle", "energy_eV": 0.53, "lengths_Å": {"F62–S61": 2.33, "Zn49–F62": 1.88, "Zn51–S61": 3.11}, "imaginary_wavenumber_per_cm": 144, "bonded_neighbours_Å": {"Zn49": "F62 1.88, S60 2.25, S43 2.29, S56 2.42", "Zn51": "F64 2.11, S58 2.23, S45 2.25, S56 2.33", "S61": "F63 1.58, F65 1.62, F64 1.81, S56 2.29", "F62": "Zn49 1.88"}, "bader_charges_e": {"Zn49": 1.1, "Zn51": 1.03, "S61": 1.96, "F62": -0.69, "sum over the atoms from the gas": -0.67}, "gap_eV": {"r²SCAN+rVV10": 1.59, "HSE06-D3(BJ)": 2.35}, "dipole_e_Å": -0.23, "other_bonds_since_the_reactants": "Zn51–F64 and S56–S61 formed"}, {"state": "the path's end", "is": "a minimum", "energy_eV": -0.13, "lengths_Å": {"F62–S61": 3.73, "Zn49–F62": 1.79, "Zn51–S61": 3.02}, "bonded_neighbours_Å": {"Zn49": "F62 1.79, S60 2.24, S43 2.33, S56 2.69", "Zn51": "F64 2.05, S58 2.24, S45 2.25, S56 2.45", "S61": "F63 1.56, F65 1.66, F64 1.92, S56 2.05", "F62": "Zn49 1.79"}, "bader_charges_e": {"Zn49": 1.11, "Zn51": 1.05, "S61": 1.77, "F62": -0.74, "sum over the atoms from the gas": -0.94}, "gap_eV": {"r²SCAN+rVV10": 3.06, "HSE06-D3(BJ)": 3.92}, "dipole_e_Å": -0.26, "other_bonds_since_the_reactants": "Zn51–F64 and S56–S61 formed"}]}, "structures": {"about": "Positions in Å of the reacting groups and the atoms that hold them, with the vacuum along +z. The minima and saddles are r²SCAN+rVV10's. The slab is periodic in its plane, so two bonded atoms may be printed a cell apart.", "the path's start": "S43 3.80 12.09 11.83; S45 7.59 12.09 11.81; Zn49 3.78 10.36 13.29; Zn51 7.61 10.50 13.44; S56 5.69 9.30 13.83; S58 9.49 9.30 13.87; S60 1.89 9.30 13.87; S61 6.40 10.99 16.45; F62 5.24 11.82 15.85; F63 6.98 12.05 17.43; F64 7.43 11.75 15.21; F65 5.39 10.47 17.62", "the saddle": "S43 3.77 12.13 11.82; S45 7.61 12.17 11.79; Zn49 3.61 10.72 13.62; Zn51 7.75 10.60 13.41; S56 5.70 9.50 13.45; S58 9.49 9.28 13.86; S60 1.88 9.29 13.87; S61 5.98 9.51 15.72; F62 4.43 11.19 15.24; F63 5.66 10.27 17.07; F64 7.03 10.94 15.36; F65 4.61 8.66 15.89", "the path's end": "S43 3.78 12.10 11.80; S45 7.61 12.15 11.84; Zn49 3.40 10.96 13.79; Zn51 7.80 10.68 13.53; S56 5.65 9.54 13.40; S58 9.51 9.27 13.86; S60 1.90 9.30 13.89; S61 6.15 8.85 15.26; F62 4.06 11.94 15.14; F63 5.09 9.45 16.24; F64 7.04 10.55 15.43; F65 5.25 7.46 15.13"}, "run_times": ["search for the step's paths with the learned potential PET-MAD and D3(BJ) (65 atoms): 737 s on 16 vCPUs (AMD EPYC).", "starts for a second search with the learned potential PET-MAD and D3(BJ) (65 atoms): 175 s on 8 vCPUs (AMD EPYC).", "searches for saddles and their ends with a learned potential, and not DFT (65 atoms): 72 s on one shared H100.", "single points on a second search's paths with the learned potential PET-MAD and D3(BJ) (65 atoms): 29 s on 4 vCPUs (Intel Xeon).", "r²SCAN+rVV10 relaxation, with the learned potential PET-MAD choosing the steps, 7 runs (60 to 65 atoms): 64 to 126 s each on 16 vCPUs (AMD EPYC, AMD EPYC 9755, Intel Xeon, Intel Xeon 6975P-C).", "r²SCAN+rVV10 single point, with a search for lower electronic states, 10 runs (60 to 65 atoms): 73 to 240 s each on 16 vCPUs (AMD EPYC, AMD EPYC 9755, Intel Xeon, Intel Xeon 6975P-C).", "r²SCAN+rVV10 relaxation of a molecule in the DFT code, with the learned potential PET-MAD choosing the steps (5 atoms): 26 s on 8 vCPUs (AMD EPYC).", "r²SCAN+rVV10 single point of a molecule in the DFT code, with a search for lower electronic states (5 atoms): 24 s on 8 vCPUs (AMD EPYC).", "r²SCAN+rVV10 search for saddles and their ends in the DFT code, with the learned potential PET-MAD choosing the steps (65 atoms): 1,155 s on 16 vCPUs (AMD EPYC).", "rev-vdW-DF2 single point, with a search for lower electronic states, 2 runs (60 to 65 atoms): 142 to 163 s each on 16 vCPUs (AMD EPYC 9755, Intel Xeon).", "RPBE single point, with a search for lower electronic states, 2 runs (60 to 65 atoms): 98 to 110 s each on 16 vCPUs (AMD EPYC 9755, Intel Xeon).", "HSE06-D3(BJ) single point, with a search for lower electronic states (65 atoms): 18 s on one H100.", "ωB97M-V single point, with a search for lower electronic states (65 atoms): 61 s on one H100.", "rev-vdW-DF2 single point of a molecule in the DFT code, with a search for lower electronic states (5 atoms): 17 s on 8 vCPUs (AMD EPYC).", "RPBE single point of a molecule in the DFT code, with a search for lower electronic states (5 atoms): 8 s on 8 vCPUs (AMD EPYC).", "HSE06-D3(BJ) single point of a molecule in the DFT code, with a search for lower electronic states (5 atoms): 17 s on 8 vCPUs (AMD EPYC).", "ωB97M-V single point of a molecule in the DFT code, with a search for lower electronic states (5 atoms): 55 s on 8 vCPUs (AMD EPYC).", "HSE06-D3(BJ) single point, with a search for lower electronic states (60 atoms): 471 s on 16 vCPUs (AMD EPYC).", "ωB97M-V single point, with a search for lower electronic states (60 atoms): 3,106 s on 16 vCPUs (Intel Xeon).", "rev-vdW-DF2 single points on 3 structures in the DFT code, with a search for lower electronic states (65 atoms): 192 s on 16 vCPUs (AMD EPYC).", "RPBE single points on 3 structures in the DFT code, with a search for lower electronic states (65 atoms): 185 s on 16 vCPUs (Intel Xeon).", "HSE06-D3(BJ) single points on 3 structures in the DFT code, with a search for lower electronic states (65 atoms): 4,690 s on 16 vCPUs (Intel Xeon).", "ωB97M-V single points on 3 structures in the DFT code, with a search for lower electronic states (65 atoms): 7,202 s on 16 vCPUs (AMD EPYC).", "r²SCAN+rVV10 force constants by finite differences in the DFT code, 4 runs (60 to 65 atoms): 782 to 2,447 s each on 16 vCPUs (AMD EPYC, Intel Xeon).", "r²SCAN+rVV10 force constants by finite differences in the DFT code (5 atoms): 89 s on 8 vCPUs (AMD EPYC)."]}